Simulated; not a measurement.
{"formula": "La3Au3Sb4", "space_group": "I-43d", "property": "orbital make-up of the electronic states", "method": {"name": "r²SCAN+rVV10, with Löwdin's projections of the states", "program": "our DFT code", "known_error": "In our tests on 61 crystals, our DFT code and VASP agreed within 0.05 eV on a centre and 1 point on a share nine times in ten, but another choice of orbitals often changes a share by 10 to 60% of itself, and typically moves a centre by 0.1 eV, or by 0.3 for an early metal's d and 0.7 for a metal's p."}, "notes": ["Our DFT code projects the states on free atoms' orbitals, made orthogonal by Löwdin's method, and our own script averages over energy, so counts and shares are approximate.", "A shell's centre is the mean energy of the middle 80% of its filled states, over all its element's atoms, and its marks are the means around their 10% and 90% points. Its count includes its share of the bonds, so a formally empty shell has one too.", "Energies are from the valence-band top, and states are counted down to −12 eV, or −17 for La 5d, Sb 5s and Sb 5p. A shell may have gaps between its marks, so its centre is a mean and needn't be a level. Weight in a distant band can pull a mark far out, and the centre too.", "The shares of the highest filled and the lowest empty state are means over any states that are degenerate with them. Those within 0.3 eV can differ, since a flatter band nearby can outweigh that state.", "The rest of the states lies in shells that aren't named, such as most elements' outer s, or in no orbital, as between the atoms. Most metals' empty p shells aren't projected on, so their neighbours' counts and shares take in part of that weight.", "The d shell of La is wide enough to take in part of the neighbours' states, so its weight in the filled states can be too high.", "The f shell of La is empty in the free atom, so its count is mixed in from other states, and its weight in the filled states depends much on the projection.", "r²SCAN puts the empty f levels of La too low, so their share of the lowest empty states can be too high.", "These states are calculated without spin–orbit coupling, which would split Au 5d and Sb 5p.", "The remaining notes are on the crystal's structure and ground state.", "Without spin–orbit coupling, a narrow gap in r²SCAN+rVV10 of a compound of Sb, Te, Hg or Tl can be too wide as well as too narrow.", "With spin–orbit coupling a gap in r²SCAN+rVV10 is usually too narrow, so it needn't be nearer the real one than the gap without."], "caution": "The crystal's structure or ground state is in some doubt; see the notes after the results.", "values": {"filled_shells": {"La 5d": {"electrons_per_atom": 2.2, "centre_eV": -2.5, "lower_mark_eV": null, "upper_mark_eV": -0.4}, "La 4f": {"electrons_per_atom": 0.2, "centre_eV": -1.73, "lower_mark_eV": -5.3, "upper_mark_eV": -0.1}, "Au 5d": {"electrons_per_atom": 9.5, "centre_eV": -4.9, "lower_mark_eV": -5.5, "upper_mark_eV": -3.6}, "Sb 5s": {"electrons_per_atom": 1.6, "centre_eV": -8.98, "lower_mark_eV": -10.0, "upper_mark_eV": -3.9}, "Sb 5p": {"electrons_per_atom": 3.7, "centre_eV": -2.29, "lower_mark_eV": -5.5, "upper_mark_eV": -0.4}}, "shares_within_0.3_eV_of_the_valence_band_top_percent": {"Sb 5p": 57, "La 5d": 24, "La 4f": 6, "Au 5d": 6, "Sb 5s": 1, "the rest": 7}, "shares_within_0.3_eV_of_the_conduction_band_bottom_percent": {"La 5d": 38, "Sb 5p": 24, "La 4f": 10, "Au 5d": 7, "Sb 5s": 4, "the rest": 18}, "shares_of_the_highest_filled_state_percent": {"Sb 5p": 58, "La 5d": 23, "La 4f": 8, "Au 5d": 4, "Sb 5s": 1, "the rest": 7}, "shares_of_the_lowest_empty_state_percent": {"La 5d": 47, "Sb 5p": 24, "Au 5d": 11, "La 4f": 5, "the rest": 14}}, "structure": {"cell": {"a": 10.158}, "sites": [["La", "12a", 0.375, 0, 0.25], ["Au", "12b", 0.875, 0, 0.25], ["Sb", "16c", 0.0846, 0.0846, 0.0846]], "relaxed_in": "r²SCAN+rVV10", "starting_structure": "a calculated one from the Materials Project"}, "ground_state": {"method": "r²SCAN+rVV10", "program": "our DFT code", "energy_above_hull_meV_per_atom": 0, "magnetic_order": "none"}, "notes_on_the_results": {"notes": ["Part of La 5d lies far down, among the s bands, which pull its lower mark down to −7.4 eV, so that isn't given as a value.", "The remaining notes are on the crystal's structure and ground state.", "The ground state's band edges weren't searched for again with spin–orbit coupling, so its gap with that may be too wide."]}, "run_times": {"this_property": ["Our DFT code, r²SCAN+rVV10 single point with density of states (20 atoms, 4×4×4 k-mesh, 8×8×8 k-mesh for the density of states): 53 s on 16 vCPUs (AMD EPYC)."]}}